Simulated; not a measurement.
{"formula": "K2Cd(SeO3)2", "space_group": "R-3m", "property": "infrared spectrum", "method": {"name": "r²SCAN, from the harmonic vibrations at Γ and the Born charges", "program": "dft", "known_error": "In our tests of r²SCAN on 200 measured infrared and Raman lines of 41 crystals, half of the frequencies were within 1.6% and nine in ten within 7%, soft ones worst, but no intensity was compared with a measurement."}, "notes": ["By symmetry, the optical modes are 4A1g + 5Eg, seen in Raman spectra alone; 4A2u + 5Eu, seen in infrared spectra alone; and A1u + A2g, seen in neither.", "Only a few kinds of bond are examined in naming a mode's motion, so it may also stretch others.", "The lines are at their harmonic, transverse frequencies. Stability away from Γ wasn't calculated. Intensities are areas, averaged over directions and for a mole of the formula as it's written. A relative one has the largest as 100, and is null where symmetry forbids the line. Brackets give the direction of the field that is absorbed. Only the main shares of the kinetic energy are given.", "The remaining notes are on the crystal's structure and ground state.", "The gap in r²SCAN is typically 20 to 30% too narrow, by our tests."], "caution": "Some of these results are doubtful; see the notes after them.", "values": {"infrared_active_lines": 9, "strongest_line_cm-1": 730, "its_intensity_km_per_mol": 2916, "total_intensity_km_per_mol": 4479, "highest_polar_longitudinal_frequency_cm-1": 822, "lines": [{"frequency_cm-1": 13, "symmetry": "A2g", "relative_intensity": null, "raman_active": false, "kinetic_energy": "O 100%", "motion": "turns SeO₃ groups"}, {"frequency_cm-1": 71, "symmetry": "A1u", "relative_intensity": null, "raman_active": false, "kinetic_energy": "O 100%", "motion": "turns SeO₃ groups"}, {"frequency_cm-1": 82, "symmetry": "Eu (⊥ c)", "relative_intensity": 4, "raman_active": false, "kinetic_energy": "K 77%, Cd 16%"}, {"frequency_cm-1": 91, "symmetry": "Eg", "relative_intensity": null, "raman_active": true, "kinetic_energy": "Se 67%, O 32%", "motion": "shifts SeO₃ groups"}, {"frequency_cm-1": 120, "symmetry": "Eg", "relative_intensity": null, "raman_active": true, "kinetic_energy": "K 99%"}, {"frequency_cm-1": 123, "symmetry": "A1g", "relative_intensity": null, "raman_active": true, "kinetic_energy": "K 66%, Se 26%"}, {"frequency_cm-1": 132, "symmetry": "Eu (⊥ c)", "relative_intensity": 9, "raman_active": false, "kinetic_energy": "Cd 48%, Se 29%, O 19%"}, {"frequency_cm-1": 154, "symmetry": "A2u (∥ c)", "relative_intensity": 0, "raman_active": false, "kinetic_energy": "Cd 71%, Se 22%"}, {"frequency_cm-1": 156, "symmetry": "A1g", "relative_intensity": null, "raman_active": true, "kinetic_energy": "Se 50%, K 33%, O 17%", "motion": "shifts SeO₃ groups"}, {"frequency_cm-1": 159, "symmetry": "A2u (∥ c)", "relative_intensity": 5, "raman_active": false, "kinetic_energy": "K 78%"}, {"frequency_cm-1": 187, "symmetry": "Eg", "relative_intensity": null, "raman_active": true, "kinetic_energy": "O 98%", "motion": "turns SeO₃ groups"}, {"frequency_cm-1": 221, "symmetry": "Eu (⊥ c)", "relative_intensity": 20, "raman_active": false, "kinetic_energy": "O 86%", "motion": "turns SeO₃ groups"}, {"frequency_cm-1": 344, "symmetry": "Eg", "relative_intensity": null, "raman_active": true, "kinetic_energy": "O 90%", "motion": "bends SeO₃ groups"}, {"frequency_cm-1": 369, "symmetry": "Eu (⊥ c)", "relative_intensity": 0, "raman_active": false, "kinetic_energy": "O 90%", "motion": "bends SeO₃ groups"}, {"frequency_cm-1": 460, "symmetry": "A2u (∥ c)", "relative_intensity": 11, "raman_active": false, "kinetic_energy": "O 77%, Se 19%", "motion": "bends SeO₃ groups"}, {"frequency_cm-1": 493, "symmetry": "A1g", "relative_intensity": null, "raman_active": true, "kinetic_energy": "O 86%", "motion": "bends SeO₃ groups"}, {"frequency_cm-1": 718, "symmetry": "Eg", "relative_intensity": null, "raman_active": true, "kinetic_energy": "O 79%, Se 21%", "motion": "stretches Se–O antisymmetrically"}, {"frequency_cm-1": 730, "symmetry": "Eu (⊥ c)", "relative_intensity": 100, "raman_active": false, "kinetic_energy": "O 79%, Se 21%", "motion": "stretches Se–O antisymmetrically"}, {"frequency_cm-1": 813, "symmetry": "A2u (∥ c)", "relative_intensity": 4, "raman_active": false, "kinetic_energy": "O 90%", "motion": "stretches Se–O symmetrically"}, {"frequency_cm-1": 820, "symmetry": "A1g", "relative_intensity": null, "raman_active": true, "kinetic_energy": "O 90%", "motion": "stretches Se–O symmetrically"}]}, "structure": {"cell": {"a": 5.699, "c": 18.914}, "sites": [["K", "6c", 0, 0, 0.196], ["Cd", "3a", 0, 0, 0], ["Se", "6c", 0, 0, 0.3762], ["O", "18h", 0.1561, 0.8439, 0.5861]], "relaxed_in": "r²SCAN", "starting_structure": "a measured one from the Crystallography Open Database"}, "ground_state": {"method": "r²SCAN", "program": "dft", "energy_above_hull_meV_per_atom": 0, "magnetic_order": "none"}, "notes_on_the_results": {"notes": ["The Born charges, as means over directions and each element's atoms, are 1.27 for K, 2.51 for Cd, 2.31 for Se and −1.61 for O. A line's dipole needn't follow from the mean Born charges, since their principal values run from 1.83 to 2.85 for Cd, from 1.00 to 2.97 for Se and from −2.74 to −1.05 for O.", "The lowest vibration at Γ, at 13 cm⁻¹, is too near zero to tell whether the crystal would distort."]}, "run_times": {"this_property": ["r²SCAN DFPT Γ-point phonons, permittivity and Born charges with their ground state (11 atoms, 4×4×4 k-mesh, further k-points of its own for the field's response): 27 s on 16 vCPUs (Intel Xeon)."]}}